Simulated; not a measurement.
{"formula": "ZnTe", "space_group": "R-3m", "property": "spin–orbit splittings at the band edges", "method": {"name": "r²SCAN with spin–orbit coupling", "program": "dft", "known_error": "In our tests on 11 semiconductors with no atom heavier than tellurium, r²SCAN's split-off energies were typically 5% under the measured ones (in Carrier and Wei, arXiv:cond-mat/0403409), while its gaps are usually too narrow, and its spin splittings have had only one test against measurement (Sakano et al., arXiv:1205.3005)."}, "notes": ["The bands, and so the gap, were made self-consistent with spin–orbit coupling, with no atom moved.", "The crystal has an inversion, which with time reversal keeps every level twofold, so no band's spins are split.", "Coordinates of k are in the reciprocal axes of the conventional cell.", "The remaining notes are on the crystal's structure and ground state.", "The gap in r²SCAN+rVV10 is typically 20 to 30% too narrow, by our tests.", "With spin–orbit coupling a gap in r²SCAN+rVV10 is usually too narrow, so it needn't be nearer the real one than the gap without."], "values": {"r²SCAN_gap_without_the_coupling_eV": 1.27, "r²SCAN_gap_with_the_coupling_eV": 1.01, "valence_top_at": "Γ", "conduction_bottom_at": "near k = (0, 0, 0.51)", "valence_split_off_energy_eV": 0.87, "valence_spin_splitting_meV": 0, "valence_spin_splitting_coefficient_α_eV_Å": 0, "conduction_spin_splitting_meV": 0, "conduction_spin_splitting_coefficient_α_eV_Å": 0}, "measured": ["Measured on ZnTe (F-43m): band gap 2.3 eV (300 K).", "Measured on ZnTe (F-43m): band gap 2.26 eV (bulk).", "Measured on ZnTe (F-43m): band gap 2.39 eV (2 K)."], "structure": {"cell": {"a": 4.277, "c": 21.148}, "sites": [["Zn", "6c", 0, 0, 0.1233], ["Te", "6c", 0, 0, 0.2548]], "relaxed_in": "r²SCAN+rVV10", "starting_structure": "a calculated one from the Alexandria database"}, "ground_state": {"method": "r²SCAN+rVV10", "program": "dft", "energy_above_hull_meV_per_atom": 105, "magnetic_order": "none"}, "notes_on_the_results": {"notes": ["Without the coupling, the valence edge at Γ has three levels within 47 meV. With it, the second pair of levels there lies 24 meV lower than the first, and the third 888 meV lower. That fits one threefold level which the crystal field has split, with a split-off energy of 875 meV, though the levels' orbitals weren't examined.", "Without the coupling, the conduction edge isn't a threefold level that lies clear of the other bands, so it gets no split-off energy.", "The remaining notes are on the crystal's structure and ground state.", "The crystal lies 105 meV per atom above another structure of this formula, a measured one (COD 1540181) in space group F-43m."]}, "run_times": {"this_property": ["r²SCAN single point, 2 runs (4 atoms): 5 s (108 k-points) and 6 s (392 k-points) on 4 vCPUs (AMD EPYC).", "r²SCAN single point with band energies, 2 runs (4 atoms, 108 k-points): 5 s (bands at 10 k-points) and 8 s (bands at 68 k-points) on 4 vCPUs (AMD EPYC).", "r²SCAN+SOC single point with band energies (4 atoms, 108 k-points, with a search for the band edges over many further k-points): 8 s on 16 vCPUs (AMD EPYC).", "Together these used 3.7 vCPU-minutes."]}}